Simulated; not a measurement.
{"series": "Sn on Ti in anatase TiO₂", "what_changes": "the dopant's concentration, and with it the shape of its ordered array", "about": "These values are gathered from the members' own records, and the series may have further members that aren't given here. A pair of members is compared in the methods that have both. The methods disagree on it if two put it in opposite orders, each by more than any stated margin, and it's otherwise too close to tell if one is within that margin. Signs are counted likewise. A percentage is null where the mean size is within the margin. Agreement between methods doesn't show that they're right.", "quantities": [{"quantity": "free electrons for each dopant, with holes negative", "methods_and_checks": ["Plane-wave PAW calculations in VASP 6.6.1 (our patched build) of ordered supercells with the undoped lattice, on r²SCAN's structures (with rVV10 in a layered host), with no spin–orbit coupling. Our own script unfolds their bands onto the host's."], "members": [{"member": "1.56% of the Ti sites (4.6×10²⁰ cm⁻³)", "r²SCAN": 0.0, "TASK": 0.0, "LAK": 0.0}, {"member": "3.12% of the Ti sites (9.1×10²⁰ cm⁻³)", "r²SCAN": 0.0, "TASK": 0.0, "LAK": 0.0}, {"member": "6.25% of the Ti sites (1.8×10²¹ cm⁻³)", "HSE06": 0.0, "r²SCAN": 0.0, "TASK": 0.0, "LAK": 0.0}], "agreement": {"margin": 0.15, "all methods": {"on_each_member's_sign": {"agree": 0, "disagree": 0, "too_close_to_tell": 3}, "on_each_pair's_order": {"agree": 0, "disagree": 0, "too_close_to_tell": 3}}, "TASK against r²SCAN": {"on_each_member's_sign": {"agree": 0, "disagree": 0, "too_close_to_tell": 3}, "on_each_pair's_order": {"agree": 0, "disagree": 0, "too_close_to_tell": 3}, "mean_difference": 0.0, "mean_absolute_difference_as_percent_of_the_mean_size": null, "mean_absolute_difference_in_changes_between_members_as_percent_of_their_mean_size": null}, "LAK against r²SCAN": {"on_each_member's_sign": {"agree": 0, "disagree": 0, "too_close_to_tell": 3}, "on_each_pair's_order": {"agree": 0, "disagree": 0, "too_close_to_tell": 3}, "mean_difference": 0.0, "mean_absolute_difference_as_percent_of_the_mean_size": null, "mean_absolute_difference_in_changes_between_members_as_percent_of_their_mean_size": null}}}, {"quantity": "the gap between the cell's own filled and empty bands, at the undoped lattice, in eV", "methods_and_checks": ["Plane-wave PAW calculations in VASP 6.6.1 (our patched build) of ordered supercells with the undoped lattice, on r²SCAN's structures (with rVV10 in a layered host), with no spin–orbit coupling. Our own script unfolds their bands onto the host's. It's over the k-points that were run, and counts the dopant's own bands. It's negative where they overlap, and isn't given where the carriers are clearly free or a band is partly filled."], "members": [{"member": "1.56% of the Ti sites (4.6×10²⁰ cm⁻³)", "r²SCAN": 2.575, "TASK": 3.02, "LAK": 2.767}, {"member": "3.12% of the Ti sites (9.1×10²⁰ cm⁻³)", "r²SCAN": 2.596, "TASK": 3.04, "LAK": 2.792}, {"member": "6.25% of the Ti sites (1.8×10²¹ cm⁻³)", "HSE06": 3.69, "r²SCAN": 2.618, "TASK": 3.064, "LAK": 2.811}], "agreement": {"margin": 0.01, "all methods": {"on_each_member's_sign": {"agree": 3, "disagree": 0}, "on_each_pair's_order": {"agree": 3, "disagree": 0}}, "TASK against r²SCAN": {"on_each_member's_sign": {"agree": 3, "disagree": 0}, "on_each_pair's_order": {"agree": 3, "disagree": 0}, "mean_difference": 0.445, "mean_absolute_difference_as_percent_of_the_mean_size": 17.1, "mean_absolute_difference_in_changes_between_members_as_percent_of_their_mean_size": 4.7}, "LAK against r²SCAN": {"on_each_member's_sign": {"agree": 3, "disagree": 0}, "on_each_pair's_order": {"agree": 3, "disagree": 0}, "mean_difference": 0.194, "mean_absolute_difference_as_percent_of_the_mean_size": 7.5, "mean_absolute_difference_in_changes_between_members_as_percent_of_their_mean_size": 9.3}}}, {"quantity": "the change in the gap between the host's band edges, at the undoped lattice, in eV", "methods_and_checks": ["Plane-wave PAW calculations in VASP 6.6.1 (our patched build) of ordered supercells with the undoped lattice, on r²SCAN's structures (with rVV10 in a layered host), with no spin–orbit coupling. Our own script unfolds their bands onto the host's. None of these functionals has the carriers' dynamical screening, which narrows a real doped crystal's gap, and only the hybrid has part of their exchange. The gap's narrowing by carriers missed our check: for Si in β-Ga₂O₃ and Zn in GaAs, HSE06 gave only about 12% of that inferred from measurements, and the meta-GGAs about 5%. For 11 isovalent dopants in tetrahedral hosts and In₂O₃, HSE06's change of gap, with the lattice free, always had the measured sign, and a median error of 0.02 eV, or 18% (15 to 34% in the meta-GGAs). It missed our check on the differences between one host's dopants. The array's shape matters. For 147 dopants in two shapes of cell, scaled to one concentration, r²SCAN's change of gap differed by a median of 0.012 eV (28% of it), and for one in ten by over 0.04 eV, or more than its own size. The edges are the host's own, at 0.86 of the way from Γ to X and at Γ, and each is the mean of any states that the dopant splits, at one k-point of the cell. Its own states, a split-off one or another valley may lie further into the gap."], "members": [{"member": "1.56% of the Ti sites (4.6×10²⁰ cm⁻³)", "r²SCAN": 0.028, "TASK": 0.029, "LAK": 0.029}, {"member": "3.12% of the Ti sites (9.1×10²⁰ cm⁻³)", "r²SCAN": 0.052, "TASK": 0.055, "LAK": 0.051}, {"member": "6.25% of the Ti sites (1.8×10²¹ cm⁻³)", "HSE06": 0.095, "r²SCAN": 0.078, "TASK": 0.081, "LAK": 0.081}], "agreement": {"margin": 0.01, "all methods": {"on_each_member's_sign": {"agree": 3, "disagree": 0}, "on_each_pair's_order": {"agree": 3, "disagree": 0}}, "TASK against r²SCAN": {"on_each_member's_sign": {"agree": 3, "disagree": 0}, "on_each_pair's_order": {"agree": 3, "disagree": 0}, "mean_difference": 0.00233, "mean_absolute_difference_as_percent_of_the_mean_size": 4.4, "mean_absolute_difference_in_changes_between_members_as_percent_of_their_mean_size": 4.0}, "LAK against r²SCAN": {"on_each_member's_sign": {"agree": 3, "disagree": 0}, "on_each_pair's_order": {"agree": 3, "disagree": 0}, "mean_difference": 0.001, "mean_absolute_difference_as_percent_of_the_mean_size": 3.2, "mean_absolute_difference_in_changes_between_members_as_percent_of_their_mean_size": 8.0}}}, {"quantity": "the change in the gap once the lattice is free, in eV", "methods_and_checks": ["Plane-wave PAW calculations in VASP 6.6.1 (our patched build) of ordered supercells with the undoped lattice, on r²SCAN's structures (with rVV10 in a layered host), with no spin–orbit coupling. Our own script unfolds their bands onto the host's. None of these functionals has the carriers' dynamical screening, which narrows a real doped crystal's gap, and only the hybrid has part of their exchange. The gap's narrowing by carriers missed our check: for Si in β-Ga₂O₃ and Zn in GaAs, HSE06 gave only about 12% of that inferred from measurements, and the meta-GGAs about 5%. For 11 isovalent dopants in tetrahedral hosts and In₂O₃, HSE06's change of gap, with the lattice free, always had the measured sign, and a median error of 0.02 eV, or 18% (15 to 34% in the meta-GGAs). It missed our check on the differences between one host's dopants. The array's shape matters. For 147 dopants in two shapes of cell, scaled to one concentration, r²SCAN's change of gap differed by a median of 0.012 eV (28% of it), and for one in ten by over 0.04 eV, or more than its own size. The edges are the host's own, at 0.86 of the way from Γ to X and at Γ, and each is the mean of any states that the dopant splits, at one k-point of the cell. Its own states, a split-off one or another valley may lie further into the gap. To that is added the undoped host's change of gap, in r²SCAN, under the strain that would free the doped cell."], "members": [{"member": "1.56% of the Ti sites (4.6×10²⁰ cm⁻³)", "r²SCAN": 0.031, "TASK": 0.031, "LAK": 0.031}, {"member": "3.12% of the Ti sites (9.1×10²⁰ cm⁻³)", "r²SCAN": 0.057, "TASK": 0.059, "LAK": 0.056}, {"member": "6.25% of the Ti sites (1.8×10²¹ cm⁻³)", "HSE06": 0.104, "r²SCAN": 0.087, "TASK": 0.09, "LAK": 0.09}], "agreement": {"margin": 0.01, "all methods": {"on_each_member's_sign": {"agree": 3, "disagree": 0}, "on_each_pair's_order": {"agree": 3, "disagree": 0}}, "TASK against r²SCAN": {"on_each_member's_sign": {"agree": 3, "disagree": 0}, "on_each_pair's_order": {"agree": 3, "disagree": 0}, "mean_difference": 0.00167, "mean_absolute_difference_as_percent_of_the_mean_size": 2.9, "mean_absolute_difference_in_changes_between_members_as_percent_of_their_mean_size": 5.4}, "LAK against r²SCAN": {"on_each_member's_sign": {"agree": 3, "disagree": 0}, "on_each_pair's_order": {"agree": 3, "disagree": 0}, "mean_difference": 0.000667, "mean_absolute_difference_as_percent_of_the_mean_size": 2.3, "mean_absolute_difference_in_changes_between_members_as_percent_of_their_mean_size": 7.1}}}, {"quantity": "the lattice's mean linear strain over the dopants' density, in Å³", "methods_and_checks": ["r²SCAN in VASP 6.6.1 (our patched build): the stress of an ordered supercell, relaxed at the undoped lattice, over the host's stiffness. Against measured lattices, for 17 dopants in Si, Ge, diamond, GaAs, GaSb and two oxides, the median error in the strain over the dopants' density was 0.25 Å³, or 9%, with every sign right, which passed our check. In those oxides, Nb's in SrTiO₃ was 1% too large, and Sn's in In₂O₃ 37% too small. It has no layered host."], "members": [{"member": "1.56% of the Ti sites (4.6×10²⁰ cm⁻³)", "r²SCAN": 2.46}, {"member": "3.12% of the Ti sites (9.1×10²⁰ cm⁻³)", "r²SCAN": 2.47}, {"member": "6.25% of the Ti sites (1.8×10²¹ cm⁻³)", "r²SCAN": 2.5}]}]}